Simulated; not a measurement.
{"step": "MoO2(HBr)(NH2)Br* → MoO2(NH2)Br* + HBr*", "face": "β-Mo₂N(001)", "about": "Part of a network of reactions for the thermal atomic layer deposition of Mo2N on itself. The slab was cut from the crystal at rev-vdW-DF2's lattice (a = 4.244, c = 7.987 Å), and is 10.3 Å thick, with its lowest 67% of atoms held and Mo and N outermost. In rev-vdW-DF2 it had the lowest surface energy of 12 endings with the film's own formula, of 8 low-index faces that aren't polar, each in its smallest cell. In rev-vdW-DF2's tests of this slab with Cl, CO and an adatom, a finer k-mesh than the energies' moved an energy of adsorption by up to 0.03 eV (1.3%), a wider cell (where the site was the same) by 0.01 eV (0.4%), and more held layers by 0.01 eV (0.6%), where the percentages are of those energies' mean size. In rev-vdW-DF2 3.5% of the bulk crystal's phonon modes are imaginary, down to 125i cm⁻¹, so it may distort, though this slab didn't. By that functional's static energies this ending would take up more N wherever the film is stable, so a lone fragment here binds to a face that would probably be partly covered. Vibrations are taken on a rigid slab, so by the reduced mass the stretch of a bond to one of its N, other than H's, can be a quarter or more too low. The film is taken to be this form of the crystal, though it may grow in another, or be amorphous.", "method": "Plane-wave PAW DFT in our DFT code. rev-vdW-DF2 made the structures and vibrations, from starts that learned potentials proposed, and r²SCAN+rVV10, optB88-vdW and RPBE are single points on those structures. optB88-vdW is close kin to rev-vdW-DF2, so their agreement shows little, and RPBE has no dispersion, so it binds large fragments too weakly. A star marks what is adsorbed. Each fragment is alone in its cell on a clean face, where a film that grows is crowded and rough. Energies are electronic, with no zero-point energy unless they say so. The slab is Mo72N36, with its lowest 72 atoms held, in a cell of 1.08 nm² by 27.5 Å, with a dipole correction. Its k-mesh is 2×2 shifted for structures and 3×3 shifted for energies, which are extrapolated from a Gaussian smearing of 0.2 eV. Each energy had a search for lower electronic states. rev-vdW-DF2's also tested for a magnet, and the other methods have spin only where it found one. Wavenumbers are with the slab held still, so by the reduced mass the stretch of a bond to one of its atoms is too low, by up to about half where that atom is much the lighter. Reactants and products are each at their lowest found, and apart, from runs that aren't among those timed here. Atoms count as bonded within 1.22 times the sum of their covalent radii plus 0.1 Å, and hollows of different stacking aren't told apart.", "search": "The learned potential PET-MAD began 36 scans and 80 guesses with the bonds half made, and refined the lowest. A second search began from a low pose of MoO2(HBr)(NH2)Br* that DFT had relaxed, and DFT also tried pulling that apart. DFT tried 1 of the lowest paths, and a lower one may exist. Moves between sites and conformers are taken to be faster than the step. One calculator jumped between all these structures, which is the likely cause of any warning on its trajectory's energy.", "known_errors": ["Against 15 barriers of small molecules on Ru, Rh, Ir and NiAl, derived from measurements (three are those of functionals that match molecular beams, one of them RPBE), the mean absolute error was 0.41 eV (46% of the mean size) in rev-vdW-DF2, 0.50 (55%) in r²SCAN+rVV10, 0.35 (39%) in optB88-vdW and 0.16 (18%) in RPBE. On average rev-vdW-DF2 put the 7 from the gas 0.56 eV (77%) too low, the 5 splittings on the surface 0.29 eV (31%) too low and the 3 recombinations 0.28 eV (22%) too high. In rev-vdW-DF2, 29 differences between them of over 0.2 eV (0.87 on average) were 58% off, and 86% had the right sign. So rev-vdW-DF2 missed our pass mark (0.2 eV and 25%, with differences under 50% off and 85% right in sign). RPBE met it. Trends between faces are barely tested. No measured case had a halogen, a precursor or a large ligand, or was on Mo or a silicide.", "In all 26 whole reactions that were checked against tabulated enthalpies (of metal halides, carbonyls and RuO₄), all four methods put the way from the gaseous precursor to the film too far uphill, by a mean 1.6 to 1.9 eV a molecule (47% to 57% of the mean size). Their spread doesn't show this error, and how it's shared among the steps is unknown.", "A random 162 steps were searched again on PET-MAD alone, about three times as hard and from another seed. In rev-vdW-DF2 its top was over 0.1 eV lower (about 14% of a typical barrier) in 24, and that much higher in 11. Only 10 of the lower ones were converged saddles that lead to the products, and those were at most 0.5 eV lower.", "As a test of the program alone, VASP made r²SCAN+rVV10 single points on the same structures for 1099 steps of smaller fragments without spin. Its barriers differed from our DFT code's by a mean 0.004 eV (0.6% of their mean size), and by at most 0.03."], "outcome": "In DFT a rough band between a minimum of the reactants and one of the products showed no saddle above both, so the top is the highest minimum on it.", "top_above_the_reactants_eV": {"r²SCAN+rVV10": 0.36, "optB88-vdW": 0.3, "RPBE": -0.03}, "reaction_energy_eV": {"rev-vdW-DF2": -0.25, "r²SCAN+rVV10": -0.22, "optB88-vdW": -0.24, "RPBE": -0.07, "range": "0.18 eV, 92% of their mean size (0.03 eV without RPBE)", "signs": "agree"}, "rates": {"about": "By transition-state theory, at kT/h over the highest in free energy of the top and the two sides, with no tunnelling, diffusion or count of equivalent paths. Where two fragments meet, a constant is per site, and is to be multiplied by both coverages. The adsorbate's atoms vibrate harmonically on a rigid slab, with imaginary modes and those under 50 cm⁻¹ raised to that, which understates the entropy of what is loosely bound.", "°C": [200, 300, 400], "forward": {"rev-vdW-DF2_zero_point_change_to_the_top_eV": -0.01, "rev-vdW-DF2_prefactor_over_the_top_at_300_°C_per_s": "1.2e+14", "log10_rate_constant_per_s": {"rev-vdW-DF2": [11.1, 11.7, 12.2], "r²SCAN+rVV10": [10.2, 11.0, 11.5], "optB88-vdW": [10.8, 11.5, 12.0], "RPBE": [13.0, 13.1, 13.1], "range": [2.8, 2.1, 1.6], "range_without_RPBE": [0.9, 0.7, 0.7]}}, "backward": {"rev-vdW-DF2_zero_point_change_to_the_top_eV": -0.01, "rev-vdW-DF2_prefactor_over_the_top_at_300_°C_per_s": "4.4e+14", "log10_rate_constant_per_s": {"rev-vdW-DF2": [9.0, 10.1, 10.9], "r²SCAN+rVV10": [8.4, 9.6, 10.5], "optB88-vdW": [8.8, 10.0, 10.8], "RPBE": [12.8, 13.0, 13.1], "range": [4.4, 3.4, 2.6], "range_without_RPBE": [0.6, 0.5, 0.4]}}}, "in_rev-vdW-DF2": {"apart": {"MoO2(HBr)(NH2)Br*": "Mo to 4 Mo; Br to 1 Mo; N to 1 Mo; O to 1 Mo (×2)", "MoO2(NH2)Br*": "Mo to 4 Mo; Br to 1 Mo; N to 1 Mo; O to 1 Mo (×2)", "HBr*": "Br to 1 Mo"}, "along_the_path": {"before": {"parting_Mo1–Br2_Å": 2.99, "bonded": "Mo to 4 Mo; Br to 1 Mo; N to 1 Mo; O to 1 Mo (×2)"}, "top": {"eV_against_the_top_on_the_structures_mesh": 0.0, "parting_Mo1–Br2_Å": 5.72, "bonded": "Mo to 4 Mo; Br to 1 Mo; N to 1 Mo; O to 1 Mo (×2)"}, "after": {"eV_against_the_top_on_the_structures_mesh": 0.0, "parting_Mo1–Br2_Å": 5.72, "bonded": "Mo to 4 Mo; Br to 1 Mo; N to 1 Mo; O to 1 Mo (×2)"}}, "at_the_top": {"bonds_to_the_slab_Å": {"Mo1–Mo(s)": [2.7, 2.74, 2.89, 2.91], "Br4–Mo(s)": [2.64], "N5–Mo(s)": [2.16], "O8–Mo(s)": [2.0], "O9–Mo(s)": [1.99]}, "own_bonds_Å": {"Br2–H3": 1.43, "Mo1–Br4": 2.69, "Mo1–N5": 2.17, "N5–H6": 1.02, "N5–H7": 1.02, "Mo1–O8": 1.84, "Mo1–O9": 1.86}, "bader_charge_e": -1.41, "bader_charges_e": {"Mo1": 1.49, "Br2": -0.12, "H3": 0.12, "Br4": -0.53, "N5": -1.18, "H6": 0.36, "H7": 0.36, "O8": -0.95, "O9": -0.96}, "work_function_eV": {"clean": 4.15, "with_it": 4.3}, "d_band_centre_of_the_bonded_atoms_when_clean_eV": -0.3, "largest_move_of_a_slab_atom_Å": 0.14, "wavenumbers_cm-1": "21i 9i 6 10 50 73 83 131 135 169 220 228 245 311 367 403 456 496 598 667 695 738 751 1485 2536 3359 3449", "structure_Å": "Mo1 0.00 0.00 1.69; Br2 -0.67 0.16 7.37; H3 0.05 -1.04 7.66; Br4 1.92 -1.75 2.38; N5 1.62 1.41 1.94; H6 1.35 2.30 2.38; H7 2.51 1.11 2.35; O8 -1.18 1.41 1.82; O9 -1.20 -1.42 1.76; Mo(s) 1.64 1.47 -0.22; Mo(s) -1.30 -1.47 -0.22; Mo(s) 1.64 -1.43 -0.22; Mo(s) -1.27 1.49 -0.17"}}, "notes": ["In RPBE the top lies below the reactants or the products, so the barrier is only the rise to the higher of those."], "doubts": ["Some of these results are doubtful; see the notes after them."], "notes_on_the_results": {"doubts": ["The top had the program's warning on its electronic state: density in vacuum."]}, "run_times": ["a search for a fragment's poses with the learned potential PET-MAD (117 atoms): 1,627 s on 16 vCPUs (AMD EPYC).", "a search for a step's saddles with the learned potential PET-MAD, 2 runs (117 atoms): 2,105 to 2,985 s each on 16 vCPUs (Intel Xeon).", "rev-vdW-DF2 search for a saddle and its ends in our DFT code, with the learned potential PET-MAD choosing the steps, 3 runs (117 atoms): 454 to 1,635 s each on 16 vCPUs (Intel Xeon).", "rev-vdW-DF2 relaxation of a slab in our DFT code (108 atoms): 56 s on 16 vCPUs (AMD EPYC).", "rev-vdW-DF2 single point on a slab in our DFT code, with a search for lower electronic states, 3 runs (108 to 117 atoms): 31 to 1,487 s each on 16 vCPUs (AMD EPYC, Intel Xeon).", "r²SCAN+rVV10 single point on a slab in our DFT code, with a search for lower electronic states, 2 runs (108 to 117 atoms): 227 to 249 s each on 16 vCPUs (AMD EPYC).", "optB88-vdW single point on a slab in our DFT code, with a search for lower electronic states, 2 runs (108 to 117 atoms): 95 to 108 s each on 16 vCPUs (AMD EPYC, Intel Xeon).", "RPBE single point on a slab in our DFT code, with a search for lower electronic states, 2 runs (108 to 117 atoms): 122 to 190 s each on 16 vCPUs (Intel Xeon).", "rev-vdW-DF2 force constants of an adsorbate by finite differences in our DFT code, 2 runs (117 atoms): 506 to 1,131 s each on 16 vCPUs (AMD EPYC, Intel Xeon)."]}